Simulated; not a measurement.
{"conductor": "NbSi2 (C40)", "space_group": "P6_222 (180)", "shape": "a free-standing (0001) film", "atoms_in_the_bare_cut's_repeat": "Nb3Si6", "nominal_thickness_nm_at_r²SCAN's_lattice": 0.66, "series": ["The (0001) films of NbSi2 (C40)", "Conductors' bare films of about 0.7 nm in thickness"], "about": "The ballistic conductance counts the channels that are open along the current, with the atoms at rest. It's the most that this perfect periodic structure could pass, with ideal contacts, and isn't a resistivity: a real line conducts far less once it's longer than a mean free path, and roughness can scatter its surface's states most.", "method": "Plane-wave PAW DFT in VASP, in r²SCAN, PBEsol, RPBE and PBEsol+SOC, at 450 eV, with the datasets Si and Nb_pv, about 15 Å of vacuum and no dipole correction. The structure is r²SCAN's, and in PBEsol and RPBE it's scaled evenly to that method's own bulk volume, without being relaxed again. PBEsol+SOC adds spin–orbit coupling to PBEsol's converged potential, without further self-consistency. The self-consistent run, which gives the work function, has a Gaussian smearing of 0.06 eV, and k-points that span 60 Å or more. In its fixed potential we took the bands and their slopes at 2122 k-points in r²SCAN, on a mesh that is 3 times as fine near the Fermi level. Our own script then continued each level linearly across its cell of that mesh, found the chemical potential at 300 K, and averaged the number of open channels over the electrons' energies. The bulk's values are calculated likewise, along the same direction. The nominal thickness is that of a layer that holds the conductor's atoms at the bulk's mean volume for an atom. The excess energy is at 0 K, over as much of the bulk crystal as its atoms make. 1 fΩ m² is 10⁻¹⁵ Ω m², and one quantum is 77.5 µS.", "structure_found_by": "It's a flat cut through the crystal. It keeps r²SCAN's bulk lattice along its plane, in the shortest repeat. PBEsol relaxed all its atoms, both as cut and from a shaken start with no symmetry. The shaken one ended 0.012 eV lower, and r²SCAN then relaxed that. Longer repeats and other packings weren't searched, so it needn't be the lowest form, and a real film might reconstruct or break up. r²SCAN's relaxation has 0.1 eV of smearing, and k-points that span 40 Å or more. With those it also tried a start with parallel moments and one with mixed signs. No moment of 0.1 μB stayed that lowers the cell by 3 meV, so the final runs start with no spin.", "tests": "Our sums gave free electrons' exact conductance within 1% in one, two and three dimensions, but they can miscount at a node or a small gap, usually upwards, unless the mesh there is very fine. Several metals' bulk conductances are within about 1% of those that a second code, our DFT code, gave by another method, and CoSi's and CuAl2's within 3%. A finer mesh moved most tested bulks' by at most about 1%. In seven films, of Cu, Ru, Mo, NiAl, MoP, CoSi and NbAs, a cutoff of 600 eV, 5 Å more vacuum, denser k-points or a finer mesh for the bands moved r²SCAN's conductance by at most 1.1%, its excess energy by 0.4% and its work function by 0.03 eV (0.7%). ", "lab_check": "The conductance hasn't been checked against measurements. The work functions missed our check, on 24 clean faces of ten elements, in films of 1.5 nm or more, against Derry, Kern and Worth's recommended values (as arXiv:1902.07811 quotes them). On average r²SCAN's were 0.28 eV (5.9%) off, PBEsol's 0.20 eV (4.2%) and RPBE's 0.41 eV (8.7%), mostly too low, where our mark was 5%. Their changes between faces were 38 to 43% off, against a mark of 35%, though about 89% had the right sign.", "results": {"r²SCAN": {"ballistic_conductance_along": {"[11-20]": {"in_quanta_of_2e2_over_h_per_nm_of_width": 5.05, "per_area_of_the_cross_section_per_fOhm_m2": 0.594, "the_bulk's_per_fOhm_m2": 0.358, "over_the_bulk's": 1.66, "quanta_with_the_chemical_potential_shifted_by_eV": {"-0.2": 5.32, "-0.1": 4.04, "+0.1": 4.99, "+0.2": 5.0}, "conductivity_over_the_bulk's_if_all_states_had_one_lifetime": 1.39}, "[10-10]": {"in_quanta_of_2e2_over_h_per_nm_of_width": 4.91, "per_area_of_the_cross_section_per_fOhm_m2": 0.578, "the_bulk's_per_fOhm_m2": 0.344, "over_the_bulk's": 1.68, "quanta_with_the_chemical_potential_shifted_by_eV": {"-0.2": 4.94, "-0.1": 4.17, "+0.1": 4.74, "+0.2": 4.56}, "conductivity_over_the_bulk's_if_all_states_had_one_lifetime": 1.39}}, "density_of_states_at_the_chemical_potential_per_eV_and_atom_of_the_conductor": 0.714, "the_bulk's_density_of_states": 0.327, "work_function_eV": 3.99, "excess_energy_eV_per_atom": 0.654, "excess_energy_per_nominal_surface_J_m2": 2.36}, "PBEsol": {"lengths_scaled_by": 0.9958, "ballistic_conductance_along": {"[11-20]": {"in_quanta_of_2e2_over_h_per_nm_of_width": 5.27, "per_area_of_the_cross_section_per_fOhm_m2": 0.622, "the_bulk's_per_fOhm_m2": 0.36, "over_the_bulk's": 1.73, "quanta_with_the_chemical_potential_shifted_by_eV": {"-0.2": 5.67, "-0.1": 4.45, "+0.1": 5.24, "+0.2": 5.34}, "conductivity_over_the_bulk's_if_all_states_had_one_lifetime": 1.49}, "[10-10]": {"in_quanta_of_2e2_over_h_per_nm_of_width": 5.16, "per_area_of_the_cross_section_per_fOhm_m2": 0.61, "the_bulk's_per_fOhm_m2": 0.349, "over_the_bulk's": 1.75, "quanta_with_the_chemical_potential_shifted_by_eV": {"-0.2": 5.16, "-0.1": 4.48, "+0.1": 5.02, "+0.2": 4.78}, "conductivity_over_the_bulk's_if_all_states_had_one_lifetime": 1.5}}, "density_of_states_at_the_chemical_potential_per_eV_and_atom_of_the_conductor": 0.754, "the_bulk's_density_of_states": 0.353, "work_function_eV": 4.07, "excess_energy_eV_per_atom": 0.687, "excess_energy_per_nominal_surface_J_m2": 2.5}, "RPBE": {"lengths_scaled_by": 1.0076, "ballistic_conductance_along": {"[11-20]": {"in_quanta_of_2e2_over_h_per_nm_of_width": 4.94, "per_area_of_the_cross_section_per_fOhm_m2": 0.576, "the_bulk's_per_fOhm_m2": 0.354, "over_the_bulk's": 1.63, "quanta_with_the_chemical_potential_shifted_by_eV": {"-0.2": 5.83, "-0.1": 4.28, "+0.1": 5.0, "+0.2": 5.37}, "conductivity_over_the_bulk's_if_all_states_had_one_lifetime": 1.35}, "[10-10]": {"in_quanta_of_2e2_over_h_per_nm_of_width": 4.84, "per_area_of_the_cross_section_per_fOhm_m2": 0.565, "the_bulk's_per_fOhm_m2": 0.342, "over_the_bulk's": 1.65, "quanta_with_the_chemical_potential_shifted_by_eV": {"-0.2": 5.42, "-0.1": 4.41, "+0.1": 4.69, "+0.2": 4.82}, "conductivity_over_the_bulk's_if_all_states_had_one_lifetime": 1.36}}, "density_of_states_at_the_chemical_potential_per_eV_and_atom_of_the_conductor": 0.793, "the_bulk's_density_of_states": 0.365, "work_function_eV": 3.91, "excess_energy_eV_per_atom": 0.587, "excess_energy_per_nominal_surface_J_m2": 2.08}, "PBEsol+SOC": {"lengths_scaled_by": 0.9958, "ballistic_conductance_along": {"[11-20]": {"in_quanta_of_2e2_over_h_per_nm_of_width": 5.2, "per_area_of_the_cross_section_per_fOhm_m2": 0.614, "the_bulk's_per_fOhm_m2": 0.36, "over_the_bulk's": 1.7, "quanta_with_the_chemical_potential_shifted_by_eV": {"-0.2": 5.58, "-0.1": 4.36, "+0.1": 5.2, "+0.2": 5.33}, "conductivity_over_the_bulk's_if_all_states_had_one_lifetime": 1.47}, "[10-10]": {"in_quanta_of_2e2_over_h_per_nm_of_width": 5.09, "per_area_of_the_cross_section_per_fOhm_m2": 0.601, "the_bulk's_per_fOhm_m2": 0.349, "over_the_bulk's": 1.72, "quanta_with_the_chemical_potential_shifted_by_eV": {"-0.2": 5.08, "-0.1": 4.38, "+0.1": 4.97, "+0.2": 4.75}, "conductivity_over_the_bulk's_if_all_states_had_one_lifetime": 1.46}}, "density_of_states_at_the_chemical_potential_per_eV_and_atom_of_the_conductor": 0.752, "the_bulk's_density_of_states": 0.354}}, "agreement_on_the_conductance_per_area": {"[11-20]": {"range_across_methods_as_percent_of_their_mean": 8, "it_is": "above the bulk's in every method"}, "[10-10]": {"range_across_methods_as_percent_of_their_mean": 8, "it_is": "above the bulk's in every method"}}, "inside_the_film": {"about": "In r²SCAN. The shares of the conductance along [11-20] weigh each state by its projections on the atoms' spheres, which favour d orbitals.", "layers": 3, "spacings_of_the_top_layers_in_the_bulk_and_here_A": [[2.196, 2.18], [2.196, 2.198]], "percent_of_the_conductance_by_layer_from_the_top": [["NbSi2", 34.6], ["NbSi2", 18.9], ["NbSi2", 46.5]]}, "structure_in_r²SCAN": {"repeat_A": [[4.8062, 0.0, 0.0], [2.4031, 4.1623, 0.0]], "currents'_directions": {"[11-20]": [1.0, 0.0, 0.0], "[10-10]": [0.866, -0.5, 0.0]}, "atoms_A": [["Si", 3.656, 4.878, 7.458], ["Si", 5.946, 3.446, 7.452], ["Nb", 3.594, 2.07, 7.528], ["Si", 7.221, 5.482, 9.636], ["Si", 2.413, 2.892, 9.638], ["Nb", 4.819, 4.221, 9.761], ["Si", 3.53, 3.364, 11.898], ["Si", 6.146, 4.971, 11.918], ["Nb", 1.26, 2.034, 11.759]]}, "run_times": ["r²SCAN relaxation of a bulk crystal, in VASP, 2 runs (9 atoms): 94 to 308 s each on 16 vCPUs (AMD EPYC).", "r²SCAN bands of a bulk crystal, in VASP (9 atoms): 323 s on 32 vCPUs (AMD EPYC).", "PBEsol relaxation of a bulk crystal, in VASP, 2 runs (9 atoms): 70 to 167 s each on 16 vCPUs (AMD EPYC).", "PBEsol bands of a bulk crystal, in VASP (9 atoms): 148 s on 32 vCPUs (AMD EPYC).", "RPBE relaxation of a bulk crystal, in VASP, 2 runs (9 atoms): 39 to 211 s each on 16 vCPUs (AMD EPYC).", "RPBE bands of a bulk crystal, in VASP (9 atoms): 191 s on 32 vCPUs (Intel Xeon).", "PBEsol bands with spin–orbit coupling of a bulk crystal, in VASP (9 atoms): 907 s on 32 vCPUs (AMD EPYC).", "PBEsol relaxation of a film, in VASP, 2 runs (9 atoms): 219 to 464 s each on 16 vCPUs (AMD EPYC, Intel Xeon).", "r²SCAN relaxation of a film, in VASP (9 atoms): 1,457 s on 16 vCPUs (AMD EPYC).", "r²SCAN single point of a film, in VASP, 2 runs (9 atoms): 478 to 1,139 s each on 16 vCPUs (AMD EPYC).", "r²SCAN bands of a film, in VASP (9 atoms): 10,943 s on 16 vCPUs (Intel Xeon).", "r²SCAN single point of a bulk crystal, in VASP (9 atoms): 64 s on 16 vCPUs (AMD EPYC).", "PBEsol bands of a film, in VASP (9 atoms): 3,711 s on 16 vCPUs (Intel Xeon).", "PBEsol single point of a bulk crystal, in VASP (9 atoms): 87 s on 16 vCPUs (AMD EPYC).", "RPBE bands of a film, in VASP (9 atoms): 4,344 s on 16 vCPUs (AMD EPYC).", "RPBE single point of a bulk crystal, in VASP (9 atoms): 63 s on 16 vCPUs (AMD EPYC).", "PBEsol bands with spin–orbit coupling of a film, in VASP (9 atoms): 21,496 s on 16 vCPUs (AMD EPYC)."]}